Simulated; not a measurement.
{"formula": "LiInS2", "space_group": "Pna2_1", "property": "relaxed structure and ground state", "method": {"name": "SCAN", "program": "VASP 6.6.1", "in_general": "The crystal is relaxed with density functional theory in VASP, a plane-wave PAW code, using SCAN, a meta-GGA functional, with spin. DFT starts from a learned potential's guess (PET-MAD or PET-OMat) where that lies near the starting structure, and from the starting structure too where the guess goes far. A few collinear magnetic orders are tried wherever a moment survives, and the relaxation keeps the starting symmetry unless such an order lowers it. All this is at 0 K, for perfectly ordered crystals, without zero-point energy, spin–orbit coupling, a Hubbard U or long-range dispersion forces. VASP gives the energies, forces and stresses, and our own optimiser moves the atoms and the cell, with the stress corrected for the finite cutoff."}, "values": {"volume_Å3_per_atom": 22.68, "density_g_per_cm3": 3.4, "formation_energy_eV_per_atom": -1.127, "band_gap_eV": 2.72, "least_direct_gap_eV": 2.72, "magnetic_order": "none"}, "structure": {"cell": {"a": 6.913, "b": 8.061, "c": 6.513}, "sites": [["Li", "4a", 0.0859, 0.1247, 0], ["In", "4a", 0.0816, 0.6258, 0.0013], ["S", "4a", 0.0809, 0.6283, 0.3814], ["S", "4a", 0.0822, 0.1222, 0.374]], "relaxed_in": "SCAN", "starting_structure": "a measured one from the Crystallography Open Database", "before_relaxation": {"space_group": "Pna2_1", "cell": {"a": 6.887, "b": 8.05, "c": 6.474}, "sites": [["Li", "4a", 0.0912, 0.1121, 0], ["In", "4a", 0.0805, 0.6256, 0.0119], ["S", "4a", 0.0802, 0.6296, 0.3923], ["S", "4a", 0.0842, 0.1263, 0.3862]]}}, "measured": ["Measured at an unlisted temperature: a = 6.887 Å, b = 8.050 Å and c = 6.474 Å (Doklady Akademii Nauk SSSR 280, 398, 1985; COD 1508502). The relaxed volume is 1.1% larger. In the measured cell, the relaxed fractional coordinates put every atom within 0.13 Å of its measured place."], "notes_on_the_results": {"notes": ["Relaxed LiInS₂: space group Pna2_1, 16 atoms in the primitive cell, 22.68 Å³ per atom, 3.40 g/cm³", "Neighbours: Li has 4 S (2 at 2.43, 1 at 2.44 and 1 at 2.45 Å) [LiS₄ tetrahedron]. In has 4 S (1 at 2.46, 2 at 2.47 and 1 at 2.48 Å) [InS₄ tetrahedron]. S1 has 2 Li at 2.43 Å and 2 In at 2.46 and 2.48 Å. S2 has 2 Li at 2.44 and 2.45 Å and 2 In at 2.47 Å. The shortest Li–In distance is 3.98 Å and In–In 3.99 Å.", "Formation energy: −1.127 eV per atom, from bcc Li (space group Im-3m), tetragonal In (space group I4/mmm) and orthorhombic S₈ (space group Fddd).", "Magnetism: no moments survive from a start with parallel spins.", "Band gap (SCAN): 2.72 eV, direct, at Γ."]}, "run_times": {"this_calculation": ["VASP, SCAN single point (16 atoms, 3×3×3 k-mesh, spin-polarised, light settings): 14 min on 4 vCPUs (AMD EPYC).", "VASP, SCAN single point (16 atoms, 72 k-points): 5.2 min on 16 vCPUs (AMD EPYC).", "The learned potential PET-OMat, finite-difference Hessian to precondition DFT's relaxation (16 atoms): 9 s on 4 vCPUs (Intel Xeon).", "VASP, SCAN relaxation (16 atoms, 3×3×3 k-mesh, 3 steps): 5.2 min on 16 vCPUs (AMD EPYC).", "VASP, SCAN single point with band energies (16 atoms, 36 k-points, bands at 70 k-points): 7.9 min on 16 vCPUs (Intel Xeon).", "Together these used 5.8 vCPU-hours."]}}